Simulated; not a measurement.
{"formula": "Ca3HfZr2N6", "space_group": "C2/m", "property": "infrared spectrum", "method": {"name": "r²SCAN, from the harmonic vibrations at Γ and the Born charges", "program": "dft", "known_error": "In our tests of r²SCAN on 200 measured infrared and Raman lines of 41 crystals, half of the frequencies were within 1.6% and nine in ten within 7%, soft ones worst, but no intensity was compared with a measurement."}, "notes": ["By symmetry, the optical modes are 10Ag + 5Bg, seen in Raman spectra alone; and 6Au + 12Bu, seen in infrared spectra alone.", "Only a few kinds of bond are examined in naming a mode's motion, so it may also stretch others.", "The lines are at their harmonic, transverse frequencies. Stability away from Γ wasn't calculated. Intensities are areas, averaged over directions and for a mole of the formula as it's written. A relative one has the largest as 100, and is null where symmetry forbids the line. Brackets give the direction of the field that is absorbed. Only the main shares of the kinetic energy are given.", "The values leave out spin–orbit coupling."], "caution": "Some of these results are doubtful; see the notes after them.", "values": {"infrared_active_lines": 18, "strongest_line_cm-1": 244, "its_intensity_km_per_mol": 6631, "total_intensity_km_per_mol": 24665, "highest_polar_longitudinal_frequency_cm-1": 615, "lines": [{"frequency_cm-1": 92, "symmetry": "Au (∥ b)", "relative_intensity": 0, "raman_active": false, "kinetic_energy": "Hf 64%, Zr 25%"}, {"frequency_cm-1": 112, "symmetry": "Bg", "relative_intensity": null, "raman_active": true, "kinetic_energy": "Zr 93%"}, {"frequency_cm-1": 128, "symmetry": "Bu (⊥ b)", "relative_intensity": 36, "raman_active": false, "kinetic_energy": "Ca 39%, N 24%, Hf 24%"}, {"frequency_cm-1": 133, "symmetry": "Au (∥ b)", "relative_intensity": 40, "raman_active": false, "kinetic_energy": "Zr 40%, Ca 35%, N 22%", "motion": "stretches Zr–N"}, {"frequency_cm-1": 139, "symmetry": "Bu (⊥ b)", "relative_intensity": 0, "raman_active": false, "kinetic_energy": "Hf 57%, Zr 34%"}, {"frequency_cm-1": 167, "symmetry": "Ag", "relative_intensity": null, "raman_active": true, "kinetic_energy": "Zr 86%"}, {"frequency_cm-1": 189, "symmetry": "Bu (⊥ b)", "relative_intensity": 2, "raman_active": false, "kinetic_energy": "Zr 38%, Hf 30%, Ca 30%"}, {"frequency_cm-1": 194, "symmetry": "Au (∥ b)", "relative_intensity": 0, "raman_active": false, "kinetic_energy": "Ca 94%"}, {"frequency_cm-1": 196, "symmetry": "Bg", "relative_intensity": null, "raman_active": true, "kinetic_energy": "Ca 92%"}, {"frequency_cm-1": 210, "symmetry": "Ag", "relative_intensity": null, "raman_active": true, "kinetic_energy": "Ca 49%, Zr 48%"}, {"frequency_cm-1": 244, "symmetry": "Au (∥ b)", "relative_intensity": 99, "raman_active": false, "kinetic_energy": "N 60%, Ca 40%"}, {"frequency_cm-1": 244, "symmetry": "Bu (⊥ b)", "relative_intensity": 100, "raman_active": false, "kinetic_energy": "N 61%, Ca 39%"}, {"frequency_cm-1": 270, "symmetry": "Bu (⊥ b)", "relative_intensity": 0, "raman_active": false, "kinetic_energy": "Ca 83%"}, {"frequency_cm-1": 273, "symmetry": "Ag", "relative_intensity": null, "raman_active": true, "kinetic_energy": "Ca 76%, Zr 15%"}, {"frequency_cm-1": 288, "symmetry": "Bu (⊥ b)", "relative_intensity": 71, "raman_active": false, "kinetic_energy": "Ca 51%, N 49%"}, {"frequency_cm-1": 305, "symmetry": "Bu (⊥ b)", "relative_intensity": 4, "raman_active": false, "kinetic_energy": "Ca 74%"}, {"frequency_cm-1": 324, "symmetry": "Ag", "relative_intensity": null, "raman_active": true, "kinetic_energy": "Ca 56%, Zr 26%, N 18%"}, {"frequency_cm-1": 335, "symmetry": "Au (∥ b)", "relative_intensity": 0, "raman_active": false, "kinetic_energy": "N 96%", "motion": "stretches Hf–N"}, {"frequency_cm-1": 335, "symmetry": "Bg", "relative_intensity": null, "raman_active": true, "kinetic_energy": "N 95%", "motion": "stretches Zr–N"}, {"frequency_cm-1": 347, "symmetry": "Bu (⊥ b)", "relative_intensity": 0, "raman_active": false, "kinetic_energy": "N 94%", "motion": "stretches Hf–N"}, {"frequency_cm-1": 351, "symmetry": "Ag", "relative_intensity": null, "raman_active": true, "kinetic_energy": "N 78%, Zr 19%", "motion": "stretches Zr–N"}, {"frequency_cm-1": 395, "symmetry": "Bu (⊥ b)", "relative_intensity": 18, "raman_active": false, "kinetic_energy": "Zr 33%, N 32%, Ca 29%", "motion": "stretches Zr–N"}, {"frequency_cm-1": 433, "symmetry": "Au (∥ b)", "relative_intensity": 0, "raman_active": false, "kinetic_energy": "N 99%", "motion": "stretches Zr–N"}, {"frequency_cm-1": 434, "symmetry": "Bg", "relative_intensity": null, "raman_active": true, "kinetic_energy": "N 99%"}, {"frequency_cm-1": 436, "symmetry": "Bu (⊥ b)", "relative_intensity": 0, "raman_active": false, "kinetic_energy": "N 100%"}, {"frequency_cm-1": 440, "symmetry": "Ag", "relative_intensity": null, "raman_active": true, "kinetic_energy": "N 100%", "motion": "stretches Zr–N"}, {"frequency_cm-1": 445, "symmetry": "Bg", "relative_intensity": null, "raman_active": true, "kinetic_energy": "N 100%"}, {"frequency_cm-1": 445, "symmetry": "Ag", "relative_intensity": null, "raman_active": true, "kinetic_energy": "N 100%", "motion": "stretches Zr–N"}, {"frequency_cm-1": 552, "symmetry": "Ag", "relative_intensity": null, "raman_active": true, "kinetic_energy": "N 94%"}, {"frequency_cm-1": 554, "symmetry": "Bu (⊥ b)", "relative_intensity": 0, "raman_active": false, "kinetic_energy": "N 96%", "motion": "stretches Zr–N"}, {"frequency_cm-1": 613, "symmetry": "Bu (⊥ b)", "relative_intensity": 0, "raman_active": false, "kinetic_energy": "N 98%", "motion": "stretches Zr–N"}, {"frequency_cm-1": 619, "symmetry": "Ag", "relative_intensity": null, "raman_active": true, "kinetic_energy": "N 97%", "motion": "stretches Zr–N"}, {"frequency_cm-1": 621, "symmetry": "Ag", "relative_intensity": null, "raman_active": true, "kinetic_energy": "N 100%", "motion": "stretches Hf–N"}]}, "structure": {"cell": {"a": 14.691, "b": 3.3, "c": 6.767, "beta": 105.31}, "sites": [["Ca", "2a", 0, 0, 0], ["Ca", "4i", 0.3335, 0, 0.6664], ["Hf", "2c", 0, 0, 0.5], ["Zr", "4i", 0.3337, 0, 0.1672], ["N", "4i", 0.1578, 0, 0.6016], ["N", "4i", 0.1744, 0, 0.0638], ["N", "4i", 0.4927, 0, 0.2718]], "relaxed_in": "r²SCAN", "starting_structure": "a calculated one from the Alexandria database"}, "ground_state": {"method": "r²SCAN", "program": "dft", "energy_above_hull_meV_per_atom": 1, "magnetic_order": "none"}, "notes_on_the_results": {"notes": ["The second strongest line, at 244 cm⁻¹, is 99% as strong as the strongest, so a small error could make them change places.", "The Born charges, as means over directions and each element's atoms, are 2.67 for Ca, 5.23 for Hf, 5.46 for Zr and −4.03 for N. A line's dipole needn't follow from the mean Born charges, since their principal values run from 2.25 to 3.49 for Ca, from 3.31 to 6.22 for Hf and from 3.49 to 6.45 for Zr.", "The remaining notes are on the crystal's structure and ground state.", "At its size, the gap in r²SCAN is typically 20 to 40% too narrow, by our tests, and can be under half the real one."]}, "run_times": {"this_property": ["r²SCAN DFPT Γ-point phonons, permittivity and Born charges with their ground state (12 atoms, 160 k-points, further k-points of its own for the field's response): 89 s on 16 vCPUs (AMD EPYC)."]}}